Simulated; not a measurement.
{"series": "Interstitials at interface 1, in a stack of orthorhombic Hf₀.₅Zr₀.₅O₂ between TiN(111) electrodes, by the element", "what_changes": "the element", "about": "These values are gathered from the members' own records, and the series may have further members that aren't given here. A pair of members is compared in the methods that have both. The methods disagree on it if two put it in opposite orders, each by more than any stated margin, and it's otherwise too close to tell if one is within that margin. Signs are counted likewise. A percentage is null where the mean size is within the margin. Agreement between methods doesn't show that they're right.", "quantities": [{"quantity": "the formation energy at the electrode's Fermi level, with atoms from their elements, in eV", "methods_and_checks": ["Plane-wave PAW DFT, with waves that fade out about a cutoff of 510 eV and end at 561, a shifted 2×2×1 k-mesh and 0.2 eV of Gaussian smearing, extrapolated to none. The meta-GGA r²SCAN relaxed all the atoms, and so did the screened hybrid HSE06 for a defect that was put over 3.5 Å into the oxide. The other values, with the meta-GGA LAK's and the GGA PBEsol's, are single points on r²SCAN's structures. Each functional's last run had a search for lower electronic states, and a free spin unless a note says otherwise. A hybrid gives the oxide the widest gap of these, and is the least suited to the metal. Against 10 measured barriers for electrons, in stacks with stoichiometric interfaces, HSE06 was 1.34 eV off on average (42% of their size), mostly too low. That failed our check, as it did no better between like cases than predicting no change. Against 8 measured barriers for electrons, in stacks with oxidised interfaces, HSE06 was 0.80 eV off on average (25% of their size), mostly too low. That failed our check, as it did no better between like cases than predicting no change. A defect's shift of the barrier had the measured sign in 9 of 9 cases in HSE06, as a median over sites, though 7 of those medians were under 0.1 eV. No formation energy or size of a shift was checked. The cell is neutral, so any charge on the defect comes from the electrodes, whose Fermi level sets it. Every value is for this cell's 6.3 × 10¹³ defects per cm², with no correction to a lone defect. Inside the oxide that density favours smaller charges, lowers a positive defect's levels and raises a negative one's. No value has vibrations or temperature."], "members": [{"member": "F, 1.1 Å from the electrode's outer plane at interface 1", "note": "In HSE06, LAK, r²SCAN and PBEsol the oxide's inner atoms hold a little charge at the Fermi level, in the tails of the electrode's states or in states of their own. With a free spin HSE06 makes a false magnet of this electrode (0.10 μB on its average atom), so its values here have no spin.", "HSE06": -4.53, "LAK": -4.79, "r²SCAN": -4.81, "PBEsol": -4.41}, {"member": "H, 1.8 Å from the electrode's outer plane at interface 1", "note": "In HSE06, LAK, r²SCAN and PBEsol the oxide's inner atoms hold a little charge at the Fermi level, in the tails of the electrode's states or in states of their own. With a free spin HSE06 makes a false magnet of this electrode (0.10 μB on its average atom), so its values here have no spin. In LAK the spins of far atoms differ from the clean stack's, which adds noise to that energy.", "HSE06": -1.01, "LAK": -0.75, "r²SCAN": -0.87, "PBEsol": -0.94}, {"member": "N, 1.4 Å from the electrode's outer plane at interface 1", "note": "In HSE06, LAK, r²SCAN and PBEsol the oxide's inner atoms hold a little charge at the Fermi level, in the tails of the electrode's states or in states of their own. With a free spin HSE06 makes a false magnet of this electrode (0.10 μB on its average atom), so its values here have no spin. In LAK the spins of far atoms differ from the clean stack's, which adds noise to that energy.", "HSE06": -3.72, "LAK": -3.91, "r²SCAN": -3.99, "PBEsol": -3.75}, {"member": "O, 1.4 Å from the electrode's outer plane at interface 1", "note": "In HSE06, LAK, r²SCAN and PBEsol the oxide's inner atoms hold a little charge at the Fermi level, in the tails of the electrode's states or in states of their own. With a free spin HSE06 makes a false magnet of this electrode (0.10 μB on its average atom), so its values here have no spin.", "HSE06": -5.46, "LAK": -5.84, "r²SCAN": -5.84, "PBEsol": -5.49}], "agreement": {"margin": 0.05, "all methods": {"on_each_member's_sign": {"agree": 4, "disagree": 0}, "on_each_pair's_order": {"agree": 6, "disagree": 0}}, "LAK against HSE06": {"on_each_member's_sign": {"agree": 4, "disagree": 0}, "on_each_pair's_order": {"agree": 6, "disagree": 0}, "mean_difference": -0.142, "mean_absolute_difference_as_percent_of_the_mean_size": 7.4, "mean_absolute_difference_in_changes_between_members_as_percent_of_their_mean_size": 14.1}, "r²SCAN against HSE06": {"on_each_member's_sign": {"agree": 4, "disagree": 0}, "on_each_pair's_order": {"agree": 6, "disagree": 0}, "mean_difference": -0.197, "mean_absolute_difference_as_percent_of_the_mean_size": 7.3, "mean_absolute_difference_in_changes_between_members_as_percent_of_their_mean_size": 11.1}, "PBEsol against HSE06": {"on_each_member's_sign": {"agree": 4, "disagree": 0}, "on_each_pair's_order": {"agree": 6, "disagree": 0}, "mean_difference": 0.0325, "mean_absolute_difference_as_percent_of_the_mean_size": 1.7, "mean_absolute_difference_in_changes_between_members_as_percent_of_their_mean_size": 3.9}}}, {"quantity": "the shift of the electron barrier at the nearer interface, in eV", "methods_and_checks": ["Plane-wave PAW DFT, with waves that fade out about a cutoff of 510 eV and end at 561, a shifted 2×2×1 k-mesh and 0.2 eV of Gaussian smearing, extrapolated to none. The meta-GGA r²SCAN relaxed all the atoms, and so did the screened hybrid HSE06 for a defect that was put over 3.5 Å into the oxide. The other values, with the meta-GGA LAK's and the GGA PBEsol's, are single points on r²SCAN's structures. Each functional's last run had a search for lower electronic states, and a free spin unless a note says otherwise. A hybrid gives the oxide the widest gap of these, and is the least suited to the metal. Against 10 measured barriers for electrons, in stacks with stoichiometric interfaces, HSE06 was 1.34 eV off on average (42% of their size), mostly too low. That failed our check, as it did no better between like cases than predicting no change. Against 8 measured barriers for electrons, in stacks with oxidised interfaces, HSE06 was 0.80 eV off on average (25% of their size), mostly too low. That failed our check, as it did no better between like cases than predicting no change. A defect's shift of the barrier had the measured sign in 9 of 9 cases in HSE06, as a median over sites, though 7 of those medians were under 0.1 eV. No formation energy or size of a shift was checked. The cell is neutral, so any charge on the defect comes from the electrodes, whose Fermi level sets it. Every value is for this cell's 6.3 × 10¹³ defects per cm², with no correction to a lone defect. Inside the oxide that density favours smaller charges, lowers a positive defect's levels and raises a negative one's. No value has vibrations or temperature."], "members": [{"member": "F, 1.1 Å from the electrode's outer plane at interface 1", "note": "In HSE06, LAK, r²SCAN and PBEsol the oxide's inner atoms hold a little charge at the Fermi level, in the tails of the electrode's states or in states of their own. With a free spin HSE06 makes a false magnet of this electrode (0.10 μB on its average atom), so its values here have no spin.", "HSE06": -0.01, "LAK": -0.01, "r²SCAN": -0.01, "PBEsol": 0.0}, {"member": "H, 1.8 Å from the electrode's outer plane at interface 1", "note": "In HSE06, LAK, r²SCAN and PBEsol the oxide's inner atoms hold a little charge at the Fermi level, in the tails of the electrode's states or in states of their own. With a free spin HSE06 makes a false magnet of this electrode (0.10 μB on its average atom), so its values here have no spin. In LAK the spins of far atoms differ from the clean stack's, which adds noise to that energy.", "HSE06": 0.0, "LAK": 0.01, "r²SCAN": 0.0, "PBEsol": 0.0}, {"member": "N, 1.4 Å from the electrode's outer plane at interface 1", "note": "In HSE06, LAK, r²SCAN and PBEsol the oxide's inner atoms hold a little charge at the Fermi level, in the tails of the electrode's states or in states of their own. With a free spin HSE06 makes a false magnet of this electrode (0.10 μB on its average atom), so its values here have no spin. In LAK the spins of far atoms differ from the clean stack's, which adds noise to that energy.", "HSE06": 0.0, "LAK": -0.01, "r²SCAN": -0.01, "PBEsol": -0.01}, {"member": "O, 1.4 Å from the electrode's outer plane at interface 1", "note": "In HSE06, LAK, r²SCAN and PBEsol the oxide's inner atoms hold a little charge at the Fermi level, in the tails of the electrode's states or in states of their own. With a free spin HSE06 makes a false magnet of this electrode (0.10 μB on its average atom), so its values here have no spin.", "HSE06": -0.02, "LAK": -0.02, "r²SCAN": -0.02, "PBEsol": -0.02}], "agreement": {"margin": 0.02, "all methods": {"on_each_member's_sign": {"agree": 0, "disagree": 0, "too_close_to_tell": 4}, "on_each_pair's_order": {"agree": 0, "disagree": 0, "too_close_to_tell": 6}}, "LAK against HSE06": {"on_each_member's_sign": {"agree": 0, "disagree": 0, "too_close_to_tell": 4}, "on_each_pair's_order": {"agree": 0, "disagree": 0, "too_close_to_tell": 6}, "mean_difference": 0.0, "mean_absolute_difference_as_percent_of_the_mean_size": null, "mean_absolute_difference_in_changes_between_members_as_percent_of_their_mean_size": null}, "r²SCAN against HSE06": {"on_each_member's_sign": {"agree": 0, "disagree": 0, "too_close_to_tell": 4}, "on_each_pair's_order": {"agree": 0, "disagree": 0, "too_close_to_tell": 6}, "mean_difference": -0.0025, "mean_absolute_difference_as_percent_of_the_mean_size": null, "mean_absolute_difference_in_changes_between_members_as_percent_of_their_mean_size": null}, "PBEsol against HSE06": {"on_each_member's_sign": {"agree": 0, "disagree": 0, "too_close_to_tell": 4}, "on_each_pair's_order": {"agree": 0, "disagree": 0, "too_close_to_tell": 6}, "mean_difference": 0.0, "mean_absolute_difference_as_percent_of_the_mean_size": null, "mean_absolute_difference_in_changes_between_members_as_percent_of_their_mean_size": null}}}]}